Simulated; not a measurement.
{"formula": "Sr3CaBi2", "space_group": "Ibam", "property": "magnetic ground state among collinear orders", "method": {"name": "r²SCAN+rVV10", "program": "dft", "known_error": "On insulators without a U in our tests, it told rightly whether a magnet has a net moment or is an antiferromagnet in 124 of 135, missed measured ordered moments by 0.4 μB on average, and gave an order to 9 of 22 that really have none. Its competing phases and elements may have used any of our builds. Put on one zero, their energies agreed within 0.13 meV per atom in nine of ten, but about one magnetic run in fifty ended in another state."}, "notes": ["The moments are spins alone, and a site's is that within a sphere whose radius is about 0.4 of its atom's shortest bond.", "A label such as Sr1 counts that element's sites, in the structure's order.", "The values with spin–orbit coupling rest on a further run, with no atom moved and the spins started along c. All the others leave it out.", "The ground state's band edges weren't searched for again with spin–orbit coupling, so its gap with that may be too wide. The ground state's two gaps alone don't show whether spin–orbit coupling has inverted the bands.", "Without spin–orbit coupling, the gap in r²SCAN+rVV10 of a compound of Pb, Bi or Po can be far wider than the real one, as it is in PbTe and Bi₂Te₃."], "caution": "Some of these results are doubtful; see the notes after them.", "values": {"magnetic_order": "antiferromagnetic", "kind_of_order_is_decided_in_this_method": true, "net_moment_μB_per_formula_unit": 0.0, "site_moments_μB": {"Sr1": [0.19, -0.19], "Sr2": [0.07, -0.07], "Ca": [0.24, -0.24]}, "with_spin_orbit": {"sizes_of_spin_moments_μB": {"Sr": {"from": 0.07, "to": 0.19}, "Ca": 0.24}}, "without_it_on_the_same_k_points": {"sizes_of_spin_moments_μB": {"Sr": {"from": 0.07, "to": 0.19}, "Ca": 0.24}}, "list_of_orders": [{"order": "the ground state's order (spins opposed in none of the Sr1–Sr1 pairs at 7.00 Å, none of the Ca–Ca pairs at 7.00 Å and all of the Ca–Sr1 pairs at 9.05 Å)", "energy_meV_per_magnetic_atom": -3.6}, {"order": "parallel spins", "energy_meV_per_magnetic_atom": 0}, {"order": "spins opposed in half of the Ca–Ca pairs at 7.00 Å (no moment on Sr)", "energy_meV_per_magnetic_atom": 3.2}]}, "structure": {"cell": {"a": 7.004, "b": 18.136, "c": 6.989}, "sites": [["Sr", "4a", 0, 0, 0.25], ["Sr", "8j", 0.2461, 0.3233, 0], ["Ca", "4b", 0.5, 0, 0.25], ["Bi", "8j", 0.2452, 0.6332, 0]], "relaxed_in": "r²SCAN+rVV10", "starting_structure": "a calculated one from the Alexandria database"}, "ground_state": {"method": "r²SCAN+rVV10", "program": "dft", "energy_above_hull_meV_per_atom": 66}, "notes_on_the_results": {"notes": ["By their coarse meshes of k-points, the list's energies can be several meV off.", "Spins are parallel out to 7.83 Å, and opposed in all of the Ca–Sr1 pairs at 9.07 Å and in all at 9.72 Å. The spins form alternating (010) layers, 9.1 Å apart.", "This is the lowest state found from 19 collinear starts. The list's distances and energies, per magnetic atom, are from rougher runs with fewer k-points, on the structure relaxed from parallel spins. With the two compared states relaxed and with the full k-points, this state lies 4.1 meV per magnetic atom below parallel spins. The list leaves out further states, from +4.7 up. The atoms that count as magnetic here are 1/3 of the Sr and all of the Ca."]}}